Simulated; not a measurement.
{"formula": "BaLa2H8", "space_group": "Immm", "property": "Bader charges", "method": {"name": "r²SCAN, with Bader's analysis of the density", "program": "our DFT code", "known_error": "In our tests on over 100 crystals, our DFT code's and VASP's mean charges of an element differed by 0.01 e in the median, and by about 0.3 e at most, in perchlorates, where our DFT code's match a calculation with all the electrons."}, "notes": ["Sites are numbered by element in the order of the structure's list, and are given only where an element's atoms differ by 0.05 e or more.", "A Bader charge is not an oxidation state: in a salt it's usually smaller, and in an alloy it also counts how the atoms share the space.", "Our own script averages the atoms' charges, and gives any maximum of the density on a bond between two like atoms of a non-metal or metalloid to those atoms.", "The remaining notes are on the crystal's structure and ground state.", "The gap in r²SCAN is typically 20 to 30% too narrow, by our tests."], "structure": {"cell": {"a": 4.014, "b": 5.908, "c": 12.131}, "sites": [["Ba", "2a", 0, 0, 0], ["La", "4i", 0, 0, 0.3192], ["H", "4h", 0, 0.1957, 0.5], ["H", "4j", 0.5, 0, 0.1769], ["H", "8l", 0, 0.2806, 0.1647]], "relaxed_in": "r²SCAN", "starting_structure": "a calculated one from the Alexandria database"}, "values": {"mean_charges_e": {"Ba": 1.41, "La": 1.88, "H": -0.64}, "charges_of_unlike_sites_e": {"H1": -0.66, "H2": -0.61, "H3": -0.65}, "mean_basin_volumes_Å3": {"Ba": 24.7, "La": 20.7, "H": 9.7}}, "ground_state": {"method": "r²SCAN", "program": "our DFT code", "energy_above_hull_meV_per_atom": 7, "magnetic_order": "none"}, "run_times": {"this_property": ["Our DFT code, r²SCAN single point with Bader charges (11 atoms, 243 k-points): 6 s on 4 vCPUs (AMD EPYC)."]}}